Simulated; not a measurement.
{"formula": "Tl2InPaTe4", "space_group": "P2/m", "property": "orbital make-up of the electronic states", "method": {"name": "r²SCAN+rVV10, with Löwdin's projections of the states", "program": "our DFT code", "known_error": "In our tests on 61 crystals, our DFT code and VASP agreed within 0.05 eV on a centre and 1 point on a share nine times in ten, but another choice of orbitals often changes a share by 10 to 60% of itself, and typically moves a centre by 0.1 eV, or by 0.3 for an early metal's d and 0.7 for a metal's p."}, "notes": ["Our DFT code projects the states on free atoms' orbitals, made orthogonal by Löwdin's method, and our own script averages over energy, so counts and shares are approximate.", "A shell's centre is the mean energy of the middle 80% of its filled states, over all its element's atoms, and its marks are the means around their 10% and 90% points. Its count includes its share of the bonds, so a formally empty shell has one too.", "In reality the 5f states of Pa are much changed by spin–orbit coupling and by correlation, which are left out, so their figures are only a rough guide.", "Densities of states are of both spins, and are converged to about 5%, except beside narrow peaks and in dips. Those at the Fermi level are averaged over about 0.1 eV, so beside a steep edge they take in its tail.", "The rest of the states lies in shells that aren't named, such as most elements' outer s, or in no orbital, as between the atoms. Most metals' empty p shells aren't projected on, so their neighbours' counts and shares take in part of that weight.", "The d shell of Pa is wide enough to take in part of the neighbours' states, so its weight in the filled states and at the Fermi level can be too high.", "These states are calculated without spin–orbit coupling, which would split In 5p, Te 5p and Tl 6p.", "The remaining notes are on the crystal's structure and ground state.", "Few compounds of Pa have been made, so a missing competing phase is likelier than usual.", "A partly filled 5f shell has several states in r²SCAN, and a calculation can end in one that is up to 0.1 eV per atom above the lowest, with another gap and another ranking of the magnetic orders. In our tests, r²SCAN's volumes for metals with moments on uranium, plutonium or americium ran from 6% too small to 15% too large.", "The ground state's moments on protactinium are the spins alone, without the orbital moments that spin–orbit coupling brings. The real moments on protactinium, and their order, may be quite different, and in many such metals they vanish.", "DFT can miss strong correlation in the 5f bands of protactinium, so the real states at the Fermi level may be quite different.", "r²SCAN+rVV10 can give a metal moments that are too large, or that the real one lacks, and can choose the wrong order."], "caution": "The crystal's structure or ground state is in some doubt; see the notes after the results.", "values": {"filled_shells": {"Tl 6s": {"electrons_per_atom": 1.9, "centre_eV": -5.39, "lower_mark_eV": -6.6, "upper_mark_eV": -1.6}, "Tl 6p": {"electrons_per_atom": 1.1, "centre_eV": null, "lower_mark_eV": null, "upper_mark_eV": -1.5}, "In 5s": {"electrons_per_atom": 1.5, "centre_eV": -4.2, "lower_mark_eV": -7.9, "upper_mark_eV": -0.2}, "In 5p": {"electrons_per_atom": 1.5, "centre_eV": null, "lower_mark_eV": null, "upper_mark_eV": -1.9}, "Pa 6d": {"electrons_per_atom": 2.7, "centre_eV": null, "lower_mark_eV": null, "upper_mark_eV": -0.8}, "Pa 5f": {"electrons_per_atom": 1.7, "centre_eV": -1.11, "lower_mark_eV": -3.0, "upper_mark_eV": -0.2}, "Te 5s": {"electrons_per_atom": 1.7, "centre_eV": -11.21, "lower_mark_eV": -12.0, "upper_mark_eV": -8.9}, "Te 5p": {"electrons_per_atom": 4.2, "centre_eV": -2.69, "lower_mark_eV": -5.1, "upper_mark_eV": -1.4}}, "states_at_the_fermi_level_per_eV_per_atom": 0.35, "mean_states_per_eV_per_atom_in_ranges_from_the_fermi_level": {"−1.5 to 0 eV": 0.38, "−0.3 to 0 eV": 0.41, "0 to 0.3 eV": 0.3, "0 to 1.5 eV": 1.09}, "shares_at_the_fermi_level_percent": {"Pa 5f": 27, "In 5s": 24, "Te 5p": 23, "Pa 6d": 16, "Tl 6p": 5, "Te 5s": 1, "Tl 6s": 1, "In 5p": 1, "the rest": 2}, "states_at_the_fermi_level_per_eV_per_atom_of_its_element": {"Tl 6s": 0.016, "Tl 6p": 0.074, "In 5s": 0.66, "In 5p": 0.022, "Pa 6d": 0.44, "Pa 5f": 0.74, "Te 5s": 0.009, "Te 5p": 0.16}}, "structure": {"cell": {"a": 7.972, "b": 4.304, "c": 8.344, "beta": 106.86}, "sites": [["Tl", "1a", 0, 0, 0], ["Tl", "1e", 0.5, 0.5, 0], ["In", "1f", 0, 0.5, 0.5], ["Pa", "1g", 0.5, 0, 0.5], ["Te", "2m", 0.2474, 0, 0.7144], ["Te", "2n", 0.2675, 0.5, 0.2805]], "relaxed_in": "r²SCAN+rVV10", "starting_structure": "a calculated one from the Alexandria database"}, "ground_state": {"method": "r²SCAN+rVV10", "program": "our DFT code", "energy_above_hull_meV_per_atom": 49, "magnetic_order": "antiferromagnetic", "kind_of_order_is_decided_in_this_method": false}, "notes_on_the_results": {"notes": ["Part of Tl 6p lies far down, among the s bands, which pull its lower mark down to −11.3 eV, and can pull its centre too, which comes out at −4.27 eV, so neither is given as a value.", "Part of In 5p lies far down, among the s bands, which pull its lower mark down to −11.4 eV, and can pull its centre too, which comes out at −4.71 eV, so neither is given as a value.", "Part of Pa 6d lies far down, among the s bands, which pull its lower mark down to −10.7 eV, and can pull its centre too, which comes out at −3.64 eV, so neither is given as a value.", "Energies are from the Fermi level, and states are counted down to −12 eV, or −17 for Tl 6s, Tl 6p, In 5s, In 5p, Pa 6d, Te 5s and Te 5p. A shell may have gaps between its marks, so its centre is a mean and needn't be a level. Weight in a distant band can pull a mark far out, and the centre too.", "Within 1.5 eV of the Fermi level the density of states, per eV and atom and averaged over about 0.1 eV, is highest (2.13) at +1.10 eV. It stays above half of that from +0.58 to +1.33 eV. Within 1.5 eV of the Fermi level it is lowest (0.096) at −0.70 eV.", "The remaining notes are on the crystal's structure and ground state.", "The magnetic order is undecided, since the lowest states are too close to rank with confidence."]}, "run_times": {"this_property": ["Our DFT code, r²SCAN+rVV10 single point with density of states (16 atoms, 120 k-points, 675-point k-mesh for the density of states, spin-polarised): 6.2 min on 16 vCPUs (Intel Xeon)."]}}